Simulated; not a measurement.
{"formula": "Y7Cu2Te2", "space_group": "Imm2", "property": "Bader charges", "method": {"name": "r²SCAN, with Bader's analysis of the density", "program": "our DFT code", "known_error": "In our tests on over 100 crystals, our DFT code's and VASP's mean charges of an element differed by 0.01 e in the median, and by about 0.3 e at most, in perchlorates, where our DFT code's match a calculation with all the electrons."}, "notes": ["Sites are numbered by element in the order of the structure's list, and are given only where an element's atoms differ by 0.05 e or more.", "A Bader charge is not an oxidation state: in a salt it's usually smaller, and in an alloy it also counts how the atoms share the space.", "Our own script averages the atoms' charges, and gives any maximum of the density on a bond between two like atoms of a non-metal or metalloid to those atoms.", "Electrons between the atoms, as in an electride, count as an atom's unless the density has a maximum there.", "The values leave out spin–orbit coupling."], "caution": "The crystal's structure or ground state is in some doubt; see the notes after the results.", "structure": {"cell": {"a": 3.96, "b": 15.581, "c": 9.731}, "sites": [["Y", "2a", 0, 0, 0], ["Y", "4d", 0, 0.1271, 0.4163], ["Y", "4d", 0, 0.3135, 0.6163], ["Y", "4d", 0, 0.3563, 0.2631], ["Cu", "4d", 0, 0.2394, 0.9222], ["Te", "2a", 0, 0, 0.6651], ["Te", "2b", 0, 0.5, 0.7603]], "relaxed_in": "r²SCAN", "starting_structure": "a calculated one, made by putting other elements into a structure from the Materials Project or the Crystallography Open Database and relaxing it with the learned potential PET-OMat"}, "values": {"mean_charges_e": {"Y": 1.21, "Cu": -2.53, "Te": -1.71}, "charges_of_unlike_sites_e": {"Y1": 1.03, "Y2": 1.36, "Y3": 1.12, "Y4": 1.24, "Te1": -1.68, "Te2": -1.75}, "mean_basin_volumes_Å3": {"Y": 21.4, "Cu": 34.9, "Te": 40.3}}, "ground_state": {"method": "r²SCAN", "program": "our DFT code", "energy_above_hull_meV_per_atom": 0, "magnetic_order": "antiferromagnetic", "kind_of_order_is_decided_in_this_method": false}, "notes_on_the_results": {"notes": ["The remaining notes are on the crystal's structure and ground state.", "The magnetic order is undecided, since the lowest states are too close to rank with confidence. DFT often gives a metal weak moments that the real one lacks, so this one's may not be real.", "In its magnetic order, a distortion shifts atoms by up to 0.01 Å, which is averaged out in the structure that is given."]}, "run_times": {"this_property": ["Our DFT code, r²SCAN single point with Bader charges (22 atoms, 192 k-points, spin-polarised): 12 min on 16 vCPUs (AMD EPYC)."]}}